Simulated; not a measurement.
{"formula": "Li7AsN4", "space_group": "P4_2/nmc", "property": "refractive index and optical absorption", "method": {"name": "r²SCAN by independent particles, moved to HSE06's gap, without excitons, local fields, phonons or spin–orbit coupling", "program": "dft", "known_error": "In our tests on 54 crystals with direct gaps over 1.2 eV, it missed the refractive index measured below the gap by 3% on average, while Abbe numbers were about a quarter too high, and absorption near the edge was often only half the measured."}, "notes": ["The remaining notes are on the crystal's structure and ground state.", "The gap in r²SCAN is typically 20 to 30% too narrow, by our tests."], "values": {"refractive_index_at_long_wavelengths": 2.03, "electronic_permittivity": 4.11, "refractive_index_at_589_nm": 2.08, "refractive_index_at_589_nm_by_polarisation": {"across c": 2.09, "along c": 2.06}, "birefringence_at_long_wavelengths": 0.026, "birefringence_at_589_nm": 0.03, "abbe_number": 28, "onset_of_direct_absorption_at_1_per_μm_eV": 4.79, "onset_above_band_gap_eV": 0.7, "onset_of_direct_absorption_at_10_per_μm_eV": 5.12, "direct_absorption_at_589_nm_per_μm": 0, "efficiency_of_an_ideal_solar_cell_0.5_μm_thick_by_direct_absorption_percent": 0.0}, "structure": {"origin_choice": 2, "cell": {"a": 6.701, "c": 4.83}, "sites": [["Li", "2a", 0.75, 0.25, 0.75], ["Li", "4d", 0.25, 0.25, 0.1527], ["Li", "8f", 0.0136, 0.9864, 0.25], ["As", "2b", 0.75, 0.25, 0.25], ["N", "8g", 0.25, 0.5241, 0.9631]], "relaxed_in": "r²SCAN", "starting_structure": "a guess, made by putting other elements into another crystal's structure, and relaxing or resizing it with learned potentials"}, "ground_state": {"method": "r²SCAN", "program": "dft", "energy_above_hull_meV_per_atom": 0, "magnetic_order": "none"}, "notes_on_the_results": {"notes": ["Every transition is moved up by 0.68 eV, which makes the least direct gap 4.10 eV, as in HSE06. That is also its band gap.", "The transition across r²SCAN's least direct gap, at Γ, is forbidden or nearly so: its Kane energy 2|p|²/m is under 0.01 eV. The first transition at that point whose mean Kane energy is 1 eV or more lies 0.69 eV higher.", "Direct absorption that is under 1 per μm, but can still matter in a thick piece, begins at the least direct gap of 4.10 eV.", "The polarisations' onsets lie close together: their spread, from where one reaches 1 per μm to where all do, is 0.05 eV.", "Up to 11 eV, the mean ε₂, smoothed by 0.1 eV, has peaks of 7.6 at 6.8 eV and 6.0 at 10.3 eV.", "The onsets share the error of HSE06's gap. In our tests on crystals other than halides to which it gave 4 to 6 eV, HSE06 missed 14 measured band gaps by 0.4 eV on average, nearly always too narrow, and 28 edges of absorption by as much, either way."]}, "run_times": {"this_property": ["HSE06 single point with band energies (24 atoms, 36 k-points, bands at 2 k-points): 14 s on 16 vCPUs (Intel Xeon).", "r²SCAN single point with independent-particle optics (24 atoms, 72 k-points, 36-point k-mesh for the optics, 112 bands, k·p interpolation between the k-points): 78 s on 4 vCPUs (Intel Xeon).", "r²SCAN single point with independent-particle optics (24 atoms, 72 k-points, 1 k-point for the optics, 34 empty bands): 17 s on 4 vCPUs (Intel Xeon).", "Together these used 10 vCPU-minutes."]}}